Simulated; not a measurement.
{"formula": "Hf3Zr2", "space_group": "Cmcm", "property": "plasma frequency and Fermi velocity", "method": {"name": "r²SCAN", "program": "The DFT code and BoltzTraP2 26.3.1", "known_error": "In our tests on 28 metals, its plasma frequencies missed the measured ones by 13% in the median and were mostly too high, most of all in the magnets Fe and FeSn, at 1.7 and 2.6 times the measured."}, "notes": ["BoltzTraP2 interpolated the bands from 2717 irreducible k-points. The sums over the Fermi surface are at 300 K, without spin–orbit coupling. The plasma frequency is Drude's, unscreened. All electrons are taken to have one mean free path λ, which isn't calculated. Correlations that make electrons heavier are left out."], "structure": {"cell": {"a": 16.109, "b": 5.57, "c": 5.085}, "sites": [["Hf", "4c", 0, 0.1654, 0.25], ["Hf", "8g", 0.2013, 0.165, 0.25], ["Zr", "8g", 0.1004, 0.6696, 0.25]], "relaxed_in": "r²SCAN", "starting_structure": "a calculated one from the Alexandria database"}, "values": {"plasma_frequency_eV": 3.69, "rms_fermi_velocity_1e5_m_per_s": 4.27, "resistivity_times_mean_free_path_1e-16_ohm_m2": 16.3, "lowest_plasma_frequency_eV": 3.23, "highest_plasma_frequency_eV": 4.04, "resistivity_times_mean_free_path_along_best_axis_1e-16_ohm_m2": 12.5, "resistivity_times_mean_free_path_along_worst_axis_1e-16_ohm_m2": 21.1}, "ground_state": {"method": "r²SCAN", "program": "dft", "energy_above_hull_meV_per_atom": 26, "magnetic_order": "none"}, "notes_on_the_results": {"notes": ["The plasma frequency is 4.04 eV along c, 3.75 along b and 3.23 along a, with a root mean square of 3.69. On their own k-mesh, these sums have 0.65 states per eV and atom at the Fermi level.", "The resistivity times λ is 12.5 × 10⁻¹⁶ Ω m² along c, 17.6 along b and 21.1 along a, with a harmonic mean of 16.3."]}, "run_times": {"this_property": ["r²SCAN single point with band energies, 10 runs (10 atoms, 192 k-points): from 9 s (bands at 68 k-points) to 52 s (bands at 1,043 k-points) on 16 vCPUs (AMD EPYC), summing to 5.3 min.", "BoltzTraP2, band interpolation and Boltzmann transport, 5 runs (10 atoms, 12 bands): from 3 s (162 irreducible k-points) to 39 s (2,717 irreducible k-points) on 4 vCPUs (Intel Xeon), summing to 57 s.", "Together these used 89 vCPU-minutes."]}}